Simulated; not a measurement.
{"formula": "Li3Mn2PaSe6", "space_group": "C2/m", "property": "orbital make-up of the electronic states", "method": {"name": "r²SCAN, with Löwdin's projections of the states", "program": "our DFT code", "known_error": "In our tests on 61 crystals, our DFT code and VASP agreed within 0.05 eV on a centre and 1 point on a share nine times in ten, but another choice of orbitals often changes a share by 10 to 60% of itself, and typically moves a centre by 0.1 eV, or by 0.3 for an early metal's d and 0.7 for a metal's p."}, "notes": ["Our DFT code projects the states on free atoms' orbitals, made orthogonal by Löwdin's method, and our own script averages over energy, so counts and shares are approximate.", "A shell's centre is the mean energy of the middle 80% of its filled states, over all its element's atoms, and its marks are the means around their 10% and 90% points. Its count includes its share of the bonds, so a formally empty shell has one too.", "Energies are from the valence-band top, and states are counted down to −12 eV, or −17 for Pa 6d and Se 4p. A shell may have gaps between its marks, so its centre is a mean and needn't be a level. Weight in a distant band can pull a mark far out, and the centre too.", "In reality the 5f states of Pa are much changed by spin–orbit coupling and by correlation, which are left out, so their figures are only a rough guide.", "The shares of the highest filled and the lowest empty state are means over any states that are degenerate with them. Those within 0.3 eV can differ, since a flatter band nearby can outweigh that state.", "The rest of the states lies in shells that aren't named, such as most elements' outer s, or in no orbital, as between the atoms. Most metals' empty p shells aren't projected on, so their neighbours' counts and shares take in part of that weight.", "The d shell of Pa is wide enough to take in part of the neighbours' states, so its weight in the filled states can be too high.", "These states are calculated without spin–orbit coupling, which would split Se 4p.", "The remaining notes are on the crystal's structure and ground state.", "Few compounds of Pa have been made, so a missing competing phase is likelier than usual.", "With spin–orbit coupling a gap in r²SCAN is usually too narrow, so it needn't be nearer the real one than the gap without.", "r²SCAN can choose the wrong magnetic order, or give one to a crystal that really has none."], "caution": "The crystal's structure or ground state is in some doubt; see the notes after the results.", "structure": {"cell": {"a": 6.737, "b": 11.667, "c": 6.833, "beta": 109.15}, "sites": [["Li", "2a", 0, 0, 0], ["Li", "4g", 0, 0.3349, 0], ["Mn", "4h", 0, 0.167, 0.5], ["Pa", "2d", 0, 0.5, 0.5], ["Se", "4i", 0.2423, 0, 0.7441], ["Se", "8j", 0.2493, 0.1694, 0.2548]], "relaxed_in": "r²SCAN", "starting_structure": "a calculated one from the Alexandria database"}, "values": {"filled_shells": {"Mn 3d": {"electrons_per_atom": 5.3, "centre_eV": -2.91, "lower_mark_eV": -3.9, "upper_mark_eV": -1.0}, "Pa 6d": {"electrons_per_atom": 2.8, "centre_eV": null, "lower_mark_eV": null, "upper_mark_eV": -1.8}, "Pa 5f": {"electrons_per_atom": 1.7, "centre_eV": -1.48, "lower_mark_eV": -2.9, "upper_mark_eV": -0.5}, "Se 4p": {"electrons_per_atom": 4.8, "centre_eV": -2.51, "lower_mark_eV": -4.2, "upper_mark_eV": -0.9}}, "shares_within_0.3_eV_of_the_valence_band_top_percent": {"Se 4p": 64, "Mn 3d": 24, "Pa 5f": 7, "Pa 6d": 2, "the rest": 3}, "shares_within_0.3_eV_of_the_conduction_band_bottom_percent": {"Pa 5f": 92, "Se 4p": 3, "Mn 3d": 3, "Pa 6d": 1, "the rest": 2}, "shares_of_the_highest_filled_state_percent": {"Se 4p": 63, "Mn 3d": 21, "Pa 5f": 13, "Pa 6d": 1, "the rest": 2}, "shares_of_the_lowest_empty_state_percent": {"Pa 5f": 96, "Mn 3d": 3, "the rest": 1}}, "ground_state": {"method": "r²SCAN", "program": "our DFT code", "energy_above_hull_meV_per_atom": 0, "magnetic_order": "antiferromagnetic"}, "notes_on_the_results": {"notes": ["Part of Pa 6d lies far down, among the s bands, which pull its lower mark down to −12.7 eV, and can pull its centre too, which comes out at −4.65 eV, so neither is given as a value.", "The remaining notes are on the crystal's structure and ground state.", "Without a U, the gap in r²SCAN of a compound with moments on an open d shell can be several times too narrow."]}, "run_times": {"this_property": ["Our DFT code, r²SCAN single point with density of states (12 atoms, 100 k-points, 900-point k-mesh for the density of states, spin-polarised): 3.1 min on 16 vCPUs (Intel Xeon)."]}}